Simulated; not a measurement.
{"formula": "BaZrO3", "space_group": "Pm-3m", "property": "relaxed structure and ground state", "method": {"name": "BLYP", "program": "dft", "in_general": "The crystal is relaxed with density functional theory in a plane-wave PAW code, using BLYP, a GGA functional, with spin. DFT starts from a learned potential's guess (PET-MAD or PET-OMat) where that lies near the starting structure, and from the starting structure too where the guess goes far. A few collinear magnetic orders are tried wherever a moment survives, and the relaxation keeps the starting symmetry unless such an order lowers it. All this is at 0 K, for perfectly ordered crystals, without zero-point energy, spin–orbit coupling, a Hubbard U or long-range dispersion forces."}, "values": {"volume_Å3_per_atom": 15.57, "density_g_per_cm3": 5.9, "formation_energy_eV_per_atom": -3.422, "band_gap_eV": 3.19, "least_direct_gap_eV": 3.44, "magnetic_order": "none"}, "structure": {"cell": {"a": 4.27}, "sites": [["Ba", "1a", 0, 0, 0], ["Zr", "1b", 0.5, 0.5, 0.5], ["O", "3c", 0, 0.5, 0.5]], "relaxed_in": "BLYP", "starting_structure": "a measured one from the Crystallography Open Database", "before_relaxation": {"space_group": "Pm-3m", "cell": {"a": 4.191}, "sites": [["Ba", "1a", 0, 0, 0], ["Zr", "1b", 0.5, 0.5, 0.5], ["O", "3c", 0, 0.5, 0.5]]}}, "measured": ["Measured at an unlisted temperature: a = 4.191 Å (Levin et al., Journal of Solid State Chemistry 175, 170, 2003; COD 1532743). The relaxed volume is 5.8% larger."], "notes_on_the_results": {"notes": ["Relaxed BaZrO₃: space group Pm-3m, 5 atoms in the primitive cell, 15.57 Å³ per atom, 5.90 g/cm³", "Neighbours: Ba has 12 O at 3.02 Å [BaO₁₂ cuboctahedron]. Zr has 6 O at 2.13 Å [ZrO₆ octahedron]. O has 2 Zr at 2.13 Å (180° apart) and 4 Ba at 3.02 Å. The shortest Ba–Zr distance is 3.70 Å.", "Formation energy: −3.422 eV per atom, from bcc Ba (space group Im-3m), hcp Zr (space group P6_3/mmc) and O₂ molecules.", "Magnetism: no moments survive from a start with parallel spins.", "Band gap (BLYP): 3.19 eV, indirect, from R to Γ. The least direct gap is 3.44 eV, at Γ."]}, "run_times": {"this_calculation": ["BLYP single point, 2 runs (5 atoms): 1 s (500 k-points) and 2 s (128 k-points, spin-polarised) on 4 vCPUs (Intel Xeon).", "BLYP relaxation (5 atoms, 128 k-points, 5 steps): 4 s on 4 vCPUs (Intel Xeon).", "BLYP single point with band energies, 2 runs (5 atoms, 108 k-points): 2 s (bands at 49 k-points) and 3 s (bands at 4 k-points) on 4 vCPUs (Intel Xeon).", "Together these used 48 vCPU-seconds."]}}